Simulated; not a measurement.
{"series": "A molecule breaks one of a surface atom's bonds (the etchant: H₂O; the proton's relay: none; the atom's end groups: H; the atom's bonds to the solid: 3; the kind of bond: one to the solid)", "what_changes": "the surface and its site, and where an atom has unlike bonds the one that breaks", "about": "These values are gathered from the members' own records, and the series may have further members that aren't given here. A pair of members is compared in the methods that have both. The methods disagree on it if two put it in opposite orders, each by more than any stated margin, and it's otherwise too close to tell if one is within that margin. Signs are counted likewise. A percentage is null where the mean size is within the margin. Agreement between methods doesn't show that they're right.", "quantities": [{"quantity": "the barrier from the lowest earlier minimum on the surface to the saddle, in eV", "methods_and_checks": [{"for": ["Ge(100)-(2×1), with one H on each dimer atom; site 1; (*Ge)₂(*GeH)GeH; bond to *Ge (a back bond)", "Si₀.₅Ge₀.₅(100)-(2×1), with one H on each dimer atom; site 1; (*Ge)₂(*SiH)GeH; bond to *Ge (a back bond)", "Si₀.₅Ge₀.₅(100)-(2×1), with one H on each dimer atom; site 1; (*Ge)₂(*SiH)GeH; bond to *SiH (a dimer bond)", "Si₀.₅Ge₀.₅(100)-(2×1), with one H on each dimer atom; site 2; (*Ge)(*GeH)(*Si)SiH; bond to *GeH (a dimer bond)", "Si₀.₅Ge₀.₅(100)-(2×1), with one H on each dimer atom; site 3; (*Si)₂(*SiH)GeH; bond to *SiH (a dimer bond)", "Si₀.₅Ge₀.₅(100)-(2×1), with one H on each dimer atom; site 4; (*Ge)₂(*GeH)SiH; bond to *GeH (a dimer bond)"], "about": "Plane-wave PAW DFT on slabs in the DFT code, with no zero-point terms. A learned potential proposed the structures, r²SCAN+rVV10 converged them, and any other method is a single point on those. Where 17 saddles from the same search were set against experiments, mostly for small molecules on silicon and metals, r²SCAN+rVV10's energy from the gas was off by 0.38 eV on average (70% of their mean size), and too low in 16. Against seven measured activation energies of eliminations from silanes, halodisilanes and germanes in the gas, r²SCAN+rVV10 with zero-point terms was off by 0.18 eV on average (8%), and missed our mark on the changes between like reactions (0.28 eV off, or about 100% of their mean size). On those molecules ωB97M-V (7%) and CCSD(T) (5%) met our marks. The highest step of one atom's removal didn't predict the measured activation energies of eight whole etches of Si and SiO₂, and missed our mark. Three of those, all by halogens or their atoms, had a stage for which no path to a stable product was found, and the other five were off by 0.8 eV on average (about 80%). RPBE has no dispersion term, so can put a state that dispersion binds, as it does a large adsorbed molecule, far too high. The methods' agreement is therefore also counted without it."}, {"for": ["Si(100)-(2×1), with one H on each dimer atom; site 1; (*Si)₂(*SiH)SiH; bond to *Si (a back bond)", "Si(100)-(2×1), with one H on each dimer atom; site 1; (*Si)₂(*SiH)SiH; bond to *SiH (a dimer bond)", "Si(111), with one H on each top Si atom; site 1; (*Si)₃SiH; bond to *Si (a back bond)", "Si₀.₅Ge₀.₅(100)-(2×1), with one H on each dimer atom; site 3; (*Si)₂(*SiH)GeH; bond to *Si (a back bond)", "α-cristobalite SiO₂(101) with 4.9 single silanols per nm²; site 1; (*O)₃SiH; bond to *O (a back bond)"], "about": "Plane-wave PAW DFT on slabs in the DFT code, with no zero-point terms. A learned potential proposed the structures, r²SCAN+rVV10 converged them, and any other method is a single point on those. Where 17 saddles from the same search were set against experiments, mostly for small molecules on silicon and metals, r²SCAN+rVV10's energy from the gas was off by 0.38 eV on average (70% of their mean size), and too low in 16. Against seven measured activation energies of eliminations from silanes, halodisilanes and germanes in the gas, r²SCAN+rVV10 with zero-point terms was off by 0.18 eV on average (8%), and missed our mark on the changes between like reactions (0.28 eV off, or about 100% of their mean size). On those molecules ωB97M-V (7%) and CCSD(T) (5%) met our marks. The highest step of one atom's removal didn't predict the measured activation energies of eight whole etches of Si and SiO₂, and missed our mark. Three of those, all by halogens or their atoms, had a stage for which no path to a stable product was found, and the other five were off by 0.8 eV on average (about 80%). RPBE has no dispersion term, so can put a state that dispersion binds, as it does a large adsorbed molecule, far too high. The methods' agreement is therefore also counted without it. A value “on a cluster” is a hybrid's on the slab, corrected to the named method on a cluster that is cut from it, and so isn't independent of that hybrid's."}], "members": [{"member": "Ge(100)-(2×1), with one H on each dimer atom; site 1; (*Ge)₂(*GeH)GeH; bond to *Ge (a back bond)", "r²SCAN+rVV10": 1.69, "HSE06-D3(BJ)": 1.82, "rev-vdW-DF2": 1.59, "RPBE": 1.69, "ωB97M-V": 1.87}, {"member": "Si(100)-(2×1), with one H on each dimer atom; site 1; (*Si)₂(*SiH)SiH; bond to *Si (a back bond)", "note": "Its own record lists a doubt.", "r²SCAN+rVV10": 1.57, "CCSD(T) on a cluster": 1.81, "HSE06-D3(BJ)": 1.59, "rev-vdW-DF2": 1.5, "RPBE": 1.6, "ωB97M-V": 1.72}, {"member": "Si(100)-(2×1), with one H on each dimer atom; site 1; (*Si)₂(*SiH)SiH; bond to *SiH (a dimer bond)", "note": "Its own record lists a doubt.", "r²SCAN+rVV10": 1.36, "CCSD(T) on a cluster": 1.55, "HSE06-D3(BJ)": 1.34, "rev-vdW-DF2": 1.27, "RPBE": 1.36, "ωB97M-V": 1.46}, {"member": "Si(111), with one H on each top Si atom; site 1; (*Si)₃SiH; bond to *Si (a back bond)", "r²SCAN+rVV10": 1.76, "CCSD(T) on a cluster": 2.05, "HSE06-D3(BJ)": 1.86, "rev-vdW-DF2": 1.73, "RPBE": 2.0, "ωB97M-V": 1.92}, {"member": "Si₀.₅Ge₀.₅(100)-(2×1), with one H on each dimer atom; site 1; (*Ge)₂(*SiH)GeH; bond to *Ge (a back bond)", "note": "Its own record lists a doubt.", "r²SCAN+rVV10": 1.67, "HSE06-D3(BJ)": 1.8, "rev-vdW-DF2": 1.58, "RPBE": 1.67, "ωB97M-V": 1.86}, {"member": "Si₀.₅Ge₀.₅(100)-(2×1), with one H on each dimer atom; site 1; (*Ge)₂(*SiH)GeH; bond to *SiH (a dimer bond)", "note": "Its own record lists a doubt.", "r²SCAN+rVV10": 1.54, "HSE06-D3(BJ)": 1.53, "rev-vdW-DF2": 1.37, "RPBE": 1.43, "ωB97M-V": 1.72}, {"member": "Si₀.₅Ge₀.₅(100)-(2×1), with one H on each dimer atom; site 2; (*Ge)(*GeH)(*Si)SiH; bond to *GeH (a dimer bond)", "note": "Its own record lists a doubt.", "r²SCAN+rVV10": 1.21, "HSE06-D3(BJ)": 1.24, "rev-vdW-DF2": 1.1, "RPBE": 1.21, "ωB97M-V": 1.33}, {"member": "Si₀.₅Ge₀.₅(100)-(2×1), with one H on each dimer atom; site 3; (*Si)₂(*SiH)GeH; bond to *Si (a back bond)", "note": "Its own record lists a doubt.", "r²SCAN+rVV10": 1.84, "CCSD(T) on a cluster": 2.12, "HSE06-D3(BJ)": 1.87, "rev-vdW-DF2": 1.73, "RPBE": 1.79, "ωB97M-V": 2.02}, {"member": "Si₀.₅Ge₀.₅(100)-(2×1), with one H on each dimer atom; site 3; (*Si)₂(*SiH)GeH; bond to *SiH (a dimer bond)", "note": "Its own record lists a doubt.", "r²SCAN+rVV10": 1.59, "HSE06-D3(BJ)": 1.58, "rev-vdW-DF2": 1.43, "RPBE": 1.48, "ωB97M-V": 1.76}, {"member": "Si₀.₅Ge₀.₅(100)-(2×1), with one H on each dimer atom; site 4; (*Ge)₂(*GeH)SiH; bond to *GeH (a dimer bond)", "note": "Its own record lists a doubt.", "r²SCAN+rVV10": 1.21, "HSE06-D3(BJ)": 1.25, "rev-vdW-DF2": 1.11, "RPBE": 1.22, "ωB97M-V": 1.33}, {"member": "α-cristobalite SiO₂(101) with 4.9 single silanols per nm²; site 1; (*O)₃SiH; bond to *O (a back bond)", "r²SCAN+rVV10": 1.89, "CCSD(T) on a cluster": 2.04, "HSE06-D3(BJ)": 1.95, "rev-vdW-DF2": 1.83, "RPBE": 1.92, "ωB97M-V": 1.95}], "agreement": {"margin": 0.03, "all methods but RPBE and CCSD(T) on a cluster": {"on_each_member's_sign": {"agree": 11, "disagree": 0}, "on_each_pair's_order": {"agree": 48, "disagree": 2, "too_close_to_tell": 5}}, "all methods": {"on_each_member's_sign": {"agree": 11, "disagree": 0}, "on_each_pair's_order": {"agree": 48, "disagree": 4, "too_close_to_tell": 3}}, "HSE06-D3(BJ) against r²SCAN+rVV10": {"on_each_member's_sign": {"agree": 11, "disagree": 0}, "on_each_pair's_order": {"agree": 50, "disagree": 0, "too_close_to_tell": 5}, "mean_difference": 0.0455, "mean_absolute_difference_as_percent_of_the_mean_size": 3.3, "mean_absolute_difference_in_changes_between_members_as_percent_of_their_mean_size": 23.0}, "rev-vdW-DF2 against r²SCAN+rVV10": {"on_each_member's_sign": {"agree": 11, "disagree": 0}, "on_each_pair's_order": {"agree": 50, "disagree": 0, "too_close_to_tell": 5}, "mean_difference": -0.0991, "mean_absolute_difference_as_percent_of_the_mean_size": 6.3, "mean_absolute_difference_in_changes_between_members_as_percent_of_their_mean_size": 16.9}, "ωB97M-V against r²SCAN+rVV10": {"on_each_member's_sign": {"agree": 11, "disagree": 0}, "on_each_pair's_order": {"agree": 49, "disagree": 1, "too_close_to_tell": 5}, "mean_difference": 0.146, "mean_absolute_difference_as_percent_of_the_mean_size": 9.3, "mean_absolute_difference_in_changes_between_members_as_percent_of_their_mean_size": 17.2}, "RPBE against r²SCAN+rVV10": {"on_each_member's_sign": {"agree": 11, "disagree": 0}, "on_each_pair's_order": {"agree": 49, "disagree": 2, "too_close_to_tell": 4}, "mean_difference": 0.00364, "mean_absolute_difference_as_percent_of_the_mean_size": 3.3, "mean_absolute_difference_in_changes_between_members_as_percent_of_their_mean_size": 34.2}, "CCSD(T) on a cluster against r²SCAN+rVV10": {"on_each_member's_sign": {"agree": 5, "disagree": 0}, "on_each_pair's_order": {"agree": 8, "disagree": 1, "too_close_to_tell": 1}, "mean_difference": 0.23, "mean_absolute_difference_as_percent_of_the_mean_size": 13.7, "mean_absolute_difference_in_changes_between_members_as_percent_of_their_mean_size": 27.8}}}, {"quantity": "the largest rise on the whole way from the reactants to the products, any desorption included, in eV", "methods_and_checks": [{"for": ["Ge(100)-(2×1), with one H on each dimer atom; site 1; (*Ge)₂(*GeH)GeH; bond to *Ge (a back bond)", "Si₀.₅Ge₀.₅(100)-(2×1), with one H on each dimer atom; site 1; (*Ge)₂(*SiH)GeH; bond to *Ge (a back bond)", "Si₀.₅Ge₀.₅(100)-(2×1), with one H on each dimer atom; site 1; (*Ge)₂(*SiH)GeH; bond to *SiH (a dimer bond)", "Si₀.₅Ge₀.₅(100)-(2×1), with one H on each dimer atom; site 2; (*Ge)(*GeH)(*Si)SiH; bond to *GeH (a dimer bond)", "Si₀.₅Ge₀.₅(100)-(2×1), with one H on each dimer atom; site 3; (*Si)₂(*SiH)GeH; bond to *SiH (a dimer bond)", "Si₀.₅Ge₀.₅(100)-(2×1), with one H on each dimer atom; site 4; (*Ge)₂(*GeH)SiH; bond to *GeH (a dimer bond)"], "about": "Plane-wave PAW DFT on slabs in the DFT code, with no zero-point terms. A learned potential proposed the structures, r²SCAN+rVV10 converged them, and any other method is a single point on those. Where 17 saddles from the same search were set against experiments, mostly for small molecules on silicon and metals, r²SCAN+rVV10's energy from the gas was off by 0.38 eV on average (70% of their mean size), and too low in 16. Against seven measured activation energies of eliminations from silanes, halodisilanes and germanes in the gas, r²SCAN+rVV10 with zero-point terms was off by 0.18 eV on average (8%), and missed our mark on the changes between like reactions (0.28 eV off, or about 100% of their mean size). On those molecules ωB97M-V (7%) and CCSD(T) (5%) met our marks. The highest step of one atom's removal didn't predict the measured activation energies of eight whole etches of Si and SiO₂, and missed our mark. Three of those, all by halogens or their atoms, had a stage for which no path to a stable product was found, and the other five were off by 0.8 eV on average (about 80%). RPBE has no dispersion term, so can put a state that dispersion binds, as it does a large adsorbed molecule, far too high. The methods' agreement is therefore also counted without it."}, {"for": ["Si(100)-(2×1), with one H on each dimer atom; site 1; (*Si)₂(*SiH)SiH; bond to *Si (a back bond)", "Si(100)-(2×1), with one H on each dimer atom; site 1; (*Si)₂(*SiH)SiH; bond to *SiH (a dimer bond)", "Si(111), with one H on each top Si atom; site 1; (*Si)₃SiH; bond to *Si (a back bond)", "Si₀.₅Ge₀.₅(100)-(2×1), with one H on each dimer atom; site 3; (*Si)₂(*SiH)GeH; bond to *Si (a back bond)", "α-cristobalite SiO₂(101) with 4.9 single silanols per nm²; site 1; (*O)₃SiH; bond to *O (a back bond)"], "about": "Plane-wave PAW DFT on slabs in the DFT code, with no zero-point terms. A learned potential proposed the structures, r²SCAN+rVV10 converged them, and any other method is a single point on those. Where 17 saddles from the same search were set against experiments, mostly for small molecules on silicon and metals, r²SCAN+rVV10's energy from the gas was off by 0.38 eV on average (70% of their mean size), and too low in 16. Against seven measured activation energies of eliminations from silanes, halodisilanes and germanes in the gas, r²SCAN+rVV10 with zero-point terms was off by 0.18 eV on average (8%), and missed our mark on the changes between like reactions (0.28 eV off, or about 100% of their mean size). On those molecules ωB97M-V (7%) and CCSD(T) (5%) met our marks. The highest step of one atom's removal didn't predict the measured activation energies of eight whole etches of Si and SiO₂, and missed our mark. Three of those, all by halogens or their atoms, had a stage for which no path to a stable product was found, and the other five were off by 0.8 eV on average (about 80%). RPBE has no dispersion term, so can put a state that dispersion binds, as it does a large adsorbed molecule, far too high. The methods' agreement is therefore also counted without it. A value “on a cluster” is a hybrid's on the slab, corrected to the named method on a cluster that is cut from it, and so isn't independent of that hybrid's."}], "members": [{"member": "Ge(100)-(2×1), with one H on each dimer atom; site 1; (*Ge)₂(*GeH)GeH; bond to *Ge (a back bond)", "r²SCAN+rVV10": 1.69, "HSE06-D3(BJ)": 1.82, "rev-vdW-DF2": 1.59, "RPBE": 1.78, "ωB97M-V": 1.87}, {"member": "Si(100)-(2×1), with one H on each dimer atom; site 1; (*Si)₂(*SiH)SiH; bond to *Si (a back bond)", "note": "Its own record lists a doubt.", "r²SCAN+rVV10": 1.57, "CCSD(T) on a cluster": 1.81, "HSE06-D3(BJ)": 1.59, "rev-vdW-DF2": 1.5, "RPBE": 1.71, "ωB97M-V": 1.72}, {"member": "Si(100)-(2×1), with one H on each dimer atom; site 1; (*Si)₂(*SiH)SiH; bond to *SiH (a dimer bond)", "note": "Its own record lists a doubt.", "r²SCAN+rVV10": 1.36, "CCSD(T) on a cluster": 1.55, "HSE06-D3(BJ)": 1.34, "rev-vdW-DF2": 1.27, "RPBE": 1.47, "ωB97M-V": 1.46}, {"member": "Si(111), with one H on each top Si atom; site 1; (*Si)₃SiH; bond to *Si (a back bond)", "r²SCAN+rVV10": 1.76, "CCSD(T) on a cluster": 2.05, "HSE06-D3(BJ)": 1.86, "rev-vdW-DF2": 1.73, "RPBE": 2.09, "ωB97M-V": 1.92}, {"member": "Si₀.₅Ge₀.₅(100)-(2×1), with one H on each dimer atom; site 1; (*Ge)₂(*SiH)GeH; bond to *Ge (a back bond)", "note": "Its own record lists a doubt.", "r²SCAN+rVV10": 1.67, "HSE06-D3(BJ)": 1.8, "rev-vdW-DF2": 1.58, "RPBE": 1.77, "ωB97M-V": 1.86}, {"member": "Si₀.₅Ge₀.₅(100)-(2×1), with one H on each dimer atom; site 1; (*Ge)₂(*SiH)GeH; bond to *SiH (a dimer bond)", "note": "Its own record lists a doubt.", "r²SCAN+rVV10": 1.54, "HSE06-D3(BJ)": 1.53, "rev-vdW-DF2": 1.37, "RPBE": 1.53, "ωB97M-V": 1.72}, {"member": "Si₀.₅Ge₀.₅(100)-(2×1), with one H on each dimer atom; site 2; (*Ge)(*GeH)(*Si)SiH; bond to *GeH (a dimer bond)", "note": "Its own record lists a doubt.", "r²SCAN+rVV10": 1.21, "HSE06-D3(BJ)": 1.24, "rev-vdW-DF2": 1.1, "RPBE": 1.3, "ωB97M-V": 1.33}, {"member": "Si₀.₅Ge₀.₅(100)-(2×1), with one H on each dimer atom; site 3; (*Si)₂(*SiH)GeH; bond to *Si (a back bond)", "note": "Its own record lists a doubt.", "r²SCAN+rVV10": 1.84, "CCSD(T) on a cluster": 2.12, "HSE06-D3(BJ)": 1.87, "rev-vdW-DF2": 1.73, "RPBE": 1.91, "ωB97M-V": 2.02}, {"member": "Si₀.₅Ge₀.₅(100)-(2×1), with one H on each dimer atom; site 3; (*Si)₂(*SiH)GeH; bond to *SiH (a dimer bond)", "note": "Its own record lists a doubt.", "r²SCAN+rVV10": 1.59, "HSE06-D3(BJ)": 1.58, "rev-vdW-DF2": 1.43, "RPBE": 1.57, "ωB97M-V": 1.76}, {"member": "Si₀.₅Ge₀.₅(100)-(2×1), with one H on each dimer atom; site 4; (*Ge)₂(*GeH)SiH; bond to *GeH (a dimer bond)", "note": "Its own record lists a doubt.", "r²SCAN+rVV10": 1.21, "HSE06-D3(BJ)": 1.25, "rev-vdW-DF2": 1.11, "RPBE": 1.32, "ωB97M-V": 1.33}, {"member": "α-cristobalite SiO₂(101) with 4.9 single silanols per nm²; site 1; (*O)₃SiH; bond to *O (a back bond)", "r²SCAN+rVV10": 1.89, "CCSD(T) on a cluster": 2.04, "HSE06-D3(BJ)": 1.95, "rev-vdW-DF2": 1.83, "RPBE": 1.92, "ωB97M-V": 1.95}], "agreement": {"margin": 0.03, "all methods but RPBE and CCSD(T) on a cluster": {"on_each_member's_sign": {"agree": 11, "disagree": 0}, "on_each_pair's_order": {"agree": 48, "disagree": 2, "too_close_to_tell": 5}}, "all methods": {"on_each_member's_sign": {"agree": 11, "disagree": 0}, "on_each_pair's_order": {"agree": 48, "disagree": 4, "too_close_to_tell": 3}}, "HSE06-D3(BJ) against r²SCAN+rVV10": {"on_each_member's_sign": {"agree": 11, "disagree": 0}, "on_each_pair's_order": {"agree": 50, "disagree": 0, "too_close_to_tell": 5}, "mean_difference": 0.0455, "mean_absolute_difference_as_percent_of_the_mean_size": 3.3, "mean_absolute_difference_in_changes_between_members_as_percent_of_their_mean_size": 23.0}, "rev-vdW-DF2 against r²SCAN+rVV10": {"on_each_member's_sign": {"agree": 11, "disagree": 0}, "on_each_pair's_order": {"agree": 50, "disagree": 0, "too_close_to_tell": 5}, "mean_difference": -0.0991, "mean_absolute_difference_as_percent_of_the_mean_size": 6.3, "mean_absolute_difference_in_changes_between_members_as_percent_of_their_mean_size": 16.9}, "ωB97M-V against r²SCAN+rVV10": {"on_each_member's_sign": {"agree": 11, "disagree": 0}, "on_each_pair's_order": {"agree": 49, "disagree": 1, "too_close_to_tell": 5}, "mean_difference": 0.146, "mean_absolute_difference_as_percent_of_the_mean_size": 9.3, "mean_absolute_difference_in_changes_between_members_as_percent_of_their_mean_size": 17.2}, "RPBE against r²SCAN+rVV10": {"on_each_member's_sign": {"agree": 11, "disagree": 0}, "on_each_pair's_order": {"agree": 48, "disagree": 2, "too_close_to_tell": 5}, "mean_difference": 0.0945, "mean_absolute_difference_as_percent_of_the_mean_size": 6.3, "mean_absolute_difference_in_changes_between_members_as_percent_of_their_mean_size": 35.6}, "CCSD(T) on a cluster against r²SCAN+rVV10": {"on_each_member's_sign": {"agree": 5, "disagree": 0}, "on_each_pair's_order": {"agree": 8, "disagree": 1, "too_close_to_tell": 1}, "mean_difference": 0.23, "mean_absolute_difference_as_percent_of_the_mean_size": 13.7, "mean_absolute_difference_in_changes_between_members_as_percent_of_their_mean_size": 27.8}}}, {"quantity": "the saddle's energy from the gas, in eV", "methods_and_checks": [{"for": ["Ge(100)-(2×1), with one H on each dimer atom; site 1; (*Ge)₂(*GeH)GeH; bond to *Ge (a back bond)", "Si₀.₅Ge₀.₅(100)-(2×1), with one H on each dimer atom; site 1; (*Ge)₂(*SiH)GeH; bond to *Ge (a back bond)", "Si₀.₅Ge₀.₅(100)-(2×1), with one H on each dimer atom; site 1; (*Ge)₂(*SiH)GeH; bond to *SiH (a dimer bond)", "Si₀.₅Ge₀.₅(100)-(2×1), with one H on each dimer atom; site 2; (*Ge)(*GeH)(*Si)SiH; bond to *GeH (a dimer bond)", "Si₀.₅Ge₀.₅(100)-(2×1), with one H on each dimer atom; site 3; (*Si)₂(*SiH)GeH; bond to *SiH (a dimer bond)", "Si₀.₅Ge₀.₅(100)-(2×1), with one H on each dimer atom; site 4; (*Ge)₂(*GeH)SiH; bond to *GeH (a dimer bond)"], "about": "Plane-wave PAW DFT on slabs in the DFT code, with no zero-point terms. A learned potential proposed the structures, r²SCAN+rVV10 converged them, and any other method is a single point on those. Where 17 saddles from the same search were set against experiments, mostly for small molecules on silicon and metals, r²SCAN+rVV10's energy from the gas was off by 0.38 eV on average (70% of their mean size), and too low in 16. Against seven measured activation energies of eliminations from silanes, halodisilanes and germanes in the gas, r²SCAN+rVV10 with zero-point terms was off by 0.18 eV on average (8%), and missed our mark on the changes between like reactions (0.28 eV off, or about 100% of their mean size). On those molecules ωB97M-V (7%) and CCSD(T) (5%) met our marks. The highest step of one atom's removal didn't predict the measured activation energies of eight whole etches of Si and SiO₂, and missed our mark. Three of those, all by halogens or their atoms, had a stage for which no path to a stable product was found, and the other five were off by 0.8 eV on average (about 80%). RPBE has no dispersion term, so can put a state that dispersion binds, as it does a large adsorbed molecule, far too high. The methods' agreement is therefore also counted without it."}, {"for": ["Si(100)-(2×1), with one H on each dimer atom; site 1; (*Si)₂(*SiH)SiH; bond to *Si (a back bond)", "Si(100)-(2×1), with one H on each dimer atom; site 1; (*Si)₂(*SiH)SiH; bond to *SiH (a dimer bond)", "Si(111), with one H on each top Si atom; site 1; (*Si)₃SiH; bond to *Si (a back bond)", "Si₀.₅Ge₀.₅(100)-(2×1), with one H on each dimer atom; site 3; (*Si)₂(*SiH)GeH; bond to *Si (a back bond)", "α-cristobalite SiO₂(101) with 4.9 single silanols per nm²; site 1; (*O)₃SiH; bond to *O (a back bond)"], "about": "Plane-wave PAW DFT on slabs in the DFT code, with no zero-point terms. A learned potential proposed the structures, r²SCAN+rVV10 converged them, and any other method is a single point on those. Where 17 saddles from the same search were set against experiments, mostly for small molecules on silicon and metals, r²SCAN+rVV10's energy from the gas was off by 0.38 eV on average (70% of their mean size), and too low in 16. Against seven measured activation energies of eliminations from silanes, halodisilanes and germanes in the gas, r²SCAN+rVV10 with zero-point terms was off by 0.18 eV on average (8%), and missed our mark on the changes between like reactions (0.28 eV off, or about 100% of their mean size). On those molecules ωB97M-V (7%) and CCSD(T) (5%) met our marks. The highest step of one atom's removal didn't predict the measured activation energies of eight whole etches of Si and SiO₂, and missed our mark. Three of those, all by halogens or their atoms, had a stage for which no path to a stable product was found, and the other five were off by 0.8 eV on average (about 80%). RPBE has no dispersion term, so can put a state that dispersion binds, as it does a large adsorbed molecule, far too high. The methods' agreement is therefore also counted without it. A value “on a cluster” is a hybrid's on the slab, corrected to the named method on a cluster that is cut from it, and so isn't independent of that hybrid's."}], "members": [{"member": "Ge(100)-(2×1), with one H on each dimer atom; site 1; (*Ge)₂(*GeH)GeH; bond to *Ge (a back bond)", "r²SCAN+rVV10": 1.43, "HSE06-D3(BJ)": 1.59, "rev-vdW-DF2": 1.38, "RPBE": 1.78, "ωB97M-V": 1.61}, {"member": "Si(100)-(2×1), with one H on each dimer atom; site 1; (*Si)₂(*SiH)SiH; bond to *Si (a back bond)", "note": "Its own record lists a doubt.", "r²SCAN+rVV10": 1.32, "CCSD(T) on a cluster": 1.57, "HSE06-D3(BJ)": 1.36, "rev-vdW-DF2": 1.29, "RPBE": 1.71, "ωB97M-V": 1.45}, {"member": "Si(100)-(2×1), with one H on each dimer atom; site 1; (*Si)₂(*SiH)SiH; bond to *SiH (a dimer bond)", "note": "Its own record lists a doubt.", "r²SCAN+rVV10": 1.11, "CCSD(T) on a cluster": 1.3, "HSE06-D3(BJ)": 1.12, "rev-vdW-DF2": 1.06, "RPBE": 1.47, "ωB97M-V": 1.2}, {"member": "Si(111), with one H on each top Si atom; site 1; (*Si)₃SiH; bond to *Si (a back bond)", "r²SCAN+rVV10": 1.65, "CCSD(T) on a cluster": 1.94, "HSE06-D3(BJ)": 1.75, "rev-vdW-DF2": 1.63, "RPBE": 2.09, "ωB97M-V": 1.81}, {"member": "Si₀.₅Ge₀.₅(100)-(2×1), with one H on each dimer atom; site 1; (*Ge)₂(*SiH)GeH; bond to *Ge (a back bond)", "note": "Its own record lists a doubt.", "r²SCAN+rVV10": 1.42, "HSE06-D3(BJ)": 1.58, "rev-vdW-DF2": 1.37, "RPBE": 1.77, "ωB97M-V": 1.61}, {"member": "Si₀.₅Ge₀.₅(100)-(2×1), with one H on each dimer atom; site 1; (*Ge)₂(*SiH)GeH; bond to *SiH (a dimer bond)", "note": "Its own record lists a doubt.", "r²SCAN+rVV10": 1.29, "HSE06-D3(BJ)": 1.3, "rev-vdW-DF2": 1.17, "RPBE": 1.53, "ωB97M-V": 1.46}, {"member": "Si₀.₅Ge₀.₅(100)-(2×1), with one H on each dimer atom; site 2; (*Ge)(*GeH)(*Si)SiH; bond to *GeH (a dimer bond)", "note": "Its own record lists a doubt.", "r²SCAN+rVV10": 0.95, "HSE06-D3(BJ)": 1.0, "rev-vdW-DF2": 0.88, "RPBE": 1.3, "ωB97M-V": 1.05}, {"member": "Si₀.₅Ge₀.₅(100)-(2×1), with one H on each dimer atom; site 3; (*Si)₂(*SiH)GeH; bond to *Si (a back bond)", "note": "Its own record lists a doubt.", "r²SCAN+rVV10": 1.59, "CCSD(T) on a cluster": 1.88, "HSE06-D3(BJ)": 1.65, "rev-vdW-DF2": 1.52, "RPBE": 1.91, "ωB97M-V": 1.75}, {"member": "Si₀.₅Ge₀.₅(100)-(2×1), with one H on each dimer atom; site 3; (*Si)₂(*SiH)GeH; bond to *SiH (a dimer bond)", "note": "Its own record lists a doubt.", "r²SCAN+rVV10": 1.33, "HSE06-D3(BJ)": 1.34, "rev-vdW-DF2": 1.21, "RPBE": 1.57, "ωB97M-V": 1.49}, {"member": "Si₀.₅Ge₀.₅(100)-(2×1), with one H on each dimer atom; site 4; (*Ge)₂(*GeH)SiH; bond to *GeH (a dimer bond)", "note": "Its own record lists a doubt.", "r²SCAN+rVV10": 0.95, "HSE06-D3(BJ)": 1.01, "rev-vdW-DF2": 0.9, "RPBE": 1.32, "ωB97M-V": 1.06}, {"member": "α-cristobalite SiO₂(101) with 4.9 single silanols per nm²; site 1; (*O)₃SiH; bond to *O (a back bond)", "r²SCAN+rVV10": 1.17, "CCSD(T) on a cluster": 1.38, "HSE06-D3(BJ)": 1.24, "rev-vdW-DF2": 1.16, "RPBE": 1.54, "ωB97M-V": 1.29}], "agreement": {"margin": 0.03, "all methods but RPBE and CCSD(T) on a cluster": {"on_each_member's_sign": {"agree": 11, "disagree": 0}, "on_each_pair's_order": {"agree": 49, "disagree": 1, "too_close_to_tell": 5}}, "all methods": {"on_each_member's_sign": {"agree": 11, "disagree": 0}, "on_each_pair's_order": {"agree": 48, "disagree": 1, "too_close_to_tell": 6}}, "HSE06-D3(BJ) against r²SCAN+rVV10": {"on_each_member's_sign": {"agree": 11, "disagree": 0}, "on_each_pair's_order": {"agree": 51, "disagree": 0, "too_close_to_tell": 4}, "mean_difference": 0.0664, "mean_absolute_difference_as_percent_of_the_mean_size": 5.1, "mean_absolute_difference_in_changes_between_members_as_percent_of_their_mean_size": 22.4}, "rev-vdW-DF2 against r²SCAN+rVV10": {"on_each_member's_sign": {"agree": 11, "disagree": 0}, "on_each_pair's_order": {"agree": 50, "disagree": 0, "too_close_to_tell": 5}, "mean_difference": -0.0582, "mean_absolute_difference_as_percent_of_the_mean_size": 4.5, "mean_absolute_difference_in_changes_between_members_as_percent_of_their_mean_size": 14.7}, "ωB97M-V against r²SCAN+rVV10": {"on_each_member's_sign": {"agree": 11, "disagree": 0}, "on_each_pair's_order": {"agree": 50, "disagree": 0, "too_close_to_tell": 5}, "mean_difference": 0.143, "mean_absolute_difference_as_percent_of_the_mean_size": 11.0, "mean_absolute_difference_in_changes_between_members_as_percent_of_their_mean_size": 14.7}, "RPBE against r²SCAN+rVV10": {"on_each_member's_sign": {"agree": 11, "disagree": 0}, "on_each_pair's_order": {"agree": 49, "disagree": 0, "too_close_to_tell": 6}, "mean_difference": 0.344, "mean_absolute_difference_as_percent_of_the_mean_size": 26.6, "mean_absolute_difference_in_changes_between_members_as_percent_of_their_mean_size": 23.8}, "CCSD(T) on a cluster against r²SCAN+rVV10": {"on_each_member's_sign": {"agree": 5, "disagree": 0}, "on_each_pair's_order": {"agree": 10, "disagree": 0}, "mean_difference": 0.246, "mean_absolute_difference_as_percent_of_the_mean_size": 18.0, "mean_absolute_difference_in_changes_between_members_as_percent_of_their_mean_size": 18.7}}}, {"quantity": "the adsorption energy, in eV", "methods_and_checks": [{"for": ["Ge(100)-(2×1), with one H on each dimer atom; site 1; (*Ge)₂(*GeH)GeH; bond to *Ge (a back bond)", "Si₀.₅Ge₀.₅(100)-(2×1), with one H on each dimer atom; site 1; (*Ge)₂(*SiH)GeH; bond to *Ge (a back bond)", "Si₀.₅Ge₀.₅(100)-(2×1), with one H on each dimer atom; site 1; (*Ge)₂(*SiH)GeH; bond to *SiH (a dimer bond)", "Si₀.₅Ge₀.₅(100)-(2×1), with one H on each dimer atom; site 2; (*Ge)(*GeH)(*Si)SiH; bond to *GeH (a dimer bond)", "Si₀.₅Ge₀.₅(100)-(2×1), with one H on each dimer atom; site 3; (*Si)₂(*SiH)GeH; bond to *SiH (a dimer bond)", "Si₀.₅Ge₀.₅(100)-(2×1), with one H on each dimer atom; site 4; (*Ge)₂(*GeH)SiH; bond to *GeH (a dimer bond)"], "about": "Plane-wave PAW DFT on slabs in the DFT code, with no zero-point terms. A learned potential proposed the structures, r²SCAN+rVV10 converged them, and any other method is a single point on those. Where 17 saddles from the same search were set against experiments, mostly for small molecules on silicon and metals, r²SCAN+rVV10's energy from the gas was off by 0.38 eV on average (70% of their mean size), and too low in 16. Against seven measured activation energies of eliminations from silanes, halodisilanes and germanes in the gas, r²SCAN+rVV10 with zero-point terms was off by 0.18 eV on average (8%), and missed our mark on the changes between like reactions (0.28 eV off, or about 100% of their mean size). On those molecules ωB97M-V (7%) and CCSD(T) (5%) met our marks. The highest step of one atom's removal didn't predict the measured activation energies of eight whole etches of Si and SiO₂, and missed our mark. Three of those, all by halogens or their atoms, had a stage for which no path to a stable product was found, and the other five were off by 0.8 eV on average (about 80%). RPBE has no dispersion term, so can put a state that dispersion binds, as it does a large adsorbed molecule, far too high. The methods' agreement is therefore also counted without it."}, {"for": ["Si(100)-(2×1), with one H on each dimer atom; site 1; (*Si)₂(*SiH)SiH; bond to *Si (a back bond)", "Si(100)-(2×1), with one H on each dimer atom; site 1; (*Si)₂(*SiH)SiH; bond to *SiH (a dimer bond)", "Si(111), with one H on each top Si atom; site 1; (*Si)₃SiH; bond to *Si (a back bond)", "Si₀.₅Ge₀.₅(100)-(2×1), with one H on each dimer atom; site 3; (*Si)₂(*SiH)GeH; bond to *Si (a back bond)", "α-cristobalite SiO₂(101) with 4.9 single silanols per nm²; site 1; (*O)₃SiH; bond to *O (a back bond)"], "about": "Plane-wave PAW DFT on slabs in the DFT code, with no zero-point terms. A learned potential proposed the structures, r²SCAN+rVV10 converged them, and any other method is a single point on those. Where 17 saddles from the same search were set against experiments, mostly for small molecules on silicon and metals, r²SCAN+rVV10's energy from the gas was off by 0.38 eV on average (70% of their mean size), and too low in 16. Against seven measured activation energies of eliminations from silanes, halodisilanes and germanes in the gas, r²SCAN+rVV10 with zero-point terms was off by 0.18 eV on average (8%), and missed our mark on the changes between like reactions (0.28 eV off, or about 100% of their mean size). On those molecules ωB97M-V (7%) and CCSD(T) (5%) met our marks. The highest step of one atom's removal didn't predict the measured activation energies of eight whole etches of Si and SiO₂, and missed our mark. Three of those, all by halogens or their atoms, had a stage for which no path to a stable product was found, and the other five were off by 0.8 eV on average (about 80%). RPBE has no dispersion term, so can put a state that dispersion binds, as it does a large adsorbed molecule, far too high. The methods' agreement is therefore also counted without it. A value “on a cluster” is a hybrid's on the slab, corrected to the named method on a cluster that is cut from it, and so isn't independent of that hybrid's."}], "members": [{"member": "Ge(100)-(2×1), with one H on each dimer atom; site 1; (*Ge)₂(*GeH)GeH; bond to *Ge (a back bond)", "r²SCAN+rVV10": -0.26, "HSE06-D3(BJ)": -0.24, "rev-vdW-DF2": -0.21, "RPBE": 0.09, "ωB97M-V": -0.26}, {"member": "Si(100)-(2×1), with one H on each dimer atom; site 1; (*Si)₂(*SiH)SiH; bond to *Si (a back bond)", "note": "Its own record lists a doubt.", "r²SCAN+rVV10": -0.25, "CCSD(T) on a cluster": -0.24, "HSE06-D3(BJ)": -0.22, "rev-vdW-DF2": -0.21, "RPBE": 0.11, "ωB97M-V": -0.26}, {"member": "Si(100)-(2×1), with one H on each dimer atom; site 1; (*Si)₂(*SiH)SiH; bond to *SiH (a dimer bond)", "note": "Its own record lists a doubt.", "r²SCAN+rVV10": -0.25, "CCSD(T) on a cluster": -0.25, "HSE06-D3(BJ)": -0.23, "rev-vdW-DF2": -0.21, "RPBE": 0.11, "ωB97M-V": -0.26}, {"member": "Si(111), with one H on each top Si atom; site 1; (*Si)₃SiH; bond to *Si (a back bond)", "r²SCAN+rVV10": -0.11, "CCSD(T) on a cluster": -0.11, "HSE06-D3(BJ)": -0.11, "rev-vdW-DF2": -0.1, "RPBE": 0.09, "ωB97M-V": -0.12}, {"member": "Si₀.₅Ge₀.₅(100)-(2×1), with one H on each dimer atom; site 1; (*Ge)₂(*SiH)GeH; bond to *Ge (a back bond)", "note": "Its own record lists a doubt.", "r²SCAN+rVV10": -0.25, "HSE06-D3(BJ)": -0.23, "rev-vdW-DF2": -0.21, "RPBE": 0.09, "ωB97M-V": -0.25}, {"member": "Si₀.₅Ge₀.₅(100)-(2×1), with one H on each dimer atom; site 1; (*Ge)₂(*SiH)GeH; bond to *SiH (a dimer bond)", "note": "Its own record lists a doubt.", "r²SCAN+rVV10": -0.25, "HSE06-D3(BJ)": -0.23, "rev-vdW-DF2": -0.21, "RPBE": 0.1, "ωB97M-V": -0.26}, {"member": "Si₀.₅Ge₀.₅(100)-(2×1), with one H on each dimer atom; site 2; (*Ge)(*GeH)(*Si)SiH; bond to *GeH (a dimer bond)", "note": "Its own record lists a doubt.", "r²SCAN+rVV10": -0.26, "HSE06-D3(BJ)": -0.24, "rev-vdW-DF2": -0.22, "RPBE": 0.09, "ωB97M-V": -0.27}, {"member": "Si₀.₅Ge₀.₅(100)-(2×1), with one H on each dimer atom; site 3; (*Si)₂(*SiH)GeH; bond to *Si (a back bond)", "note": "Its own record lists a doubt.", "r²SCAN+rVV10": -0.25, "CCSD(T) on a cluster": -0.24, "HSE06-D3(BJ)": -0.23, "rev-vdW-DF2": -0.21, "RPBE": 0.12, "ωB97M-V": -0.26}, {"member": "Si₀.₅Ge₀.₅(100)-(2×1), with one H on each dimer atom; site 3; (*Si)₂(*SiH)GeH; bond to *SiH (a dimer bond)", "note": "Its own record lists a doubt.", "r²SCAN+rVV10": -0.26, "HSE06-D3(BJ)": -0.24, "rev-vdW-DF2": -0.22, "RPBE": 0.09, "ωB97M-V": -0.27}, {"member": "Si₀.₅Ge₀.₅(100)-(2×1), with one H on each dimer atom; site 4; (*Ge)₂(*GeH)SiH; bond to *GeH (a dimer bond)", "note": "Its own record lists a doubt.", "r²SCAN+rVV10": -0.26, "HSE06-D3(BJ)": -0.24, "rev-vdW-DF2": -0.22, "RPBE": 0.09, "ωB97M-V": -0.27}, {"member": "α-cristobalite SiO₂(101) with 4.9 single silanols per nm²; site 1; (*O)₃SiH; bond to *O (a back bond)", "r²SCAN+rVV10": -0.72, "CCSD(T) on a cluster": -0.65, "HSE06-D3(BJ)": -0.7, "rev-vdW-DF2": -0.66, "RPBE": -0.38, "ωB97M-V": -0.66}], "agreement": {"margin": 0.03, "all methods but RPBE and CCSD(T) on a cluster": {"on_each_member's_sign": {"agree": 11, "disagree": 0}, "on_each_pair's_order": {"agree": 19, "disagree": 0, "too_close_to_tell": 36}}, "all methods": {"on_each_member's_sign": {"agree": 1, "disagree": 10}, "on_each_pair's_order": {"agree": 10, "disagree": 0, "too_close_to_tell": 45}}, "HSE06-D3(BJ) against r²SCAN+rVV10": {"on_each_member's_sign": {"agree": 11, "disagree": 0}, "on_each_pair's_order": {"agree": 19, "disagree": 0, "too_close_to_tell": 36}, "mean_difference": 0.0191, "mean_absolute_difference_as_percent_of_the_mean_size": 6.7, "mean_absolute_difference_in_changes_between_members_as_percent_of_their_mean_size": 4.8}, "rev-vdW-DF2 against r²SCAN+rVV10": {"on_each_member's_sign": {"agree": 11, "disagree": 0}, "on_each_pair's_order": {"agree": 19, "disagree": 0, "too_close_to_tell": 36}, "mean_difference": 0.04, "mean_absolute_difference_as_percent_of_the_mean_size": 14.1, "mean_absolute_difference_in_changes_between_members_as_percent_of_their_mean_size": 9.2}, "ωB97M-V against r²SCAN+rVV10": {"on_each_member's_sign": {"agree": 11, "disagree": 0}, "on_each_pair's_order": {"agree": 19, "disagree": 0, "too_close_to_tell": 36}, "mean_difference": -0.00182, "mean_absolute_difference_as_percent_of_the_mean_size": 4.5, "mean_absolute_difference_in_changes_between_members_as_percent_of_their_mean_size": 13.3}, "RPBE against r²SCAN+rVV10": {"on_each_member's_sign": {"agree": 1, "disagree": 10}, "on_each_pair's_order": {"agree": 10, "disagree": 0, "too_close_to_tell": 45}, "mean_difference": 0.338, "mean_absolute_difference_as_percent_of_the_mean_size": 119.2, "mean_absolute_difference_in_changes_between_members_as_percent_of_their_mean_size": 31.4}, "CCSD(T) on a cluster against r²SCAN+rVV10": {"on_each_member's_sign": {"agree": 5, "disagree": 0}, "on_each_pair's_order": {"agree": 7, "disagree": 0, "too_close_to_tell": 3}, "mean_difference": 0.018, "mean_absolute_difference_as_percent_of_the_mean_size": 5.7, "mean_absolute_difference_in_changes_between_members_as_percent_of_their_mean_size": 12.3}}}, {"quantity": "the reaction energy, in eV", "methods_and_checks": [{"for": ["Ge(100)-(2×1), with one H on each dimer atom; site 1; (*Ge)₂(*GeH)GeH; bond to *Ge (a back bond)", "Si₀.₅Ge₀.₅(100)-(2×1), with one H on each dimer atom; site 1; (*Ge)₂(*SiH)GeH; bond to *Ge (a back bond)", "Si₀.₅Ge₀.₅(100)-(2×1), with one H on each dimer atom; site 1; (*Ge)₂(*SiH)GeH; bond to *SiH (a dimer bond)", "Si₀.₅Ge₀.₅(100)-(2×1), with one H on each dimer atom; site 2; (*Ge)(*GeH)(*Si)SiH; bond to *GeH (a dimer bond)", "Si₀.₅Ge₀.₅(100)-(2×1), with one H on each dimer atom; site 3; (*Si)₂(*SiH)GeH; bond to *SiH (a dimer bond)", "Si₀.₅Ge₀.₅(100)-(2×1), with one H on each dimer atom; site 4; (*Ge)₂(*GeH)SiH; bond to *GeH (a dimer bond)"], "about": "Plane-wave PAW DFT on slabs in the DFT code, with no zero-point terms. A learned potential proposed the structures, r²SCAN+rVV10 converged them, and any other method is a single point on those. Where 17 saddles from the same search were set against experiments, mostly for small molecules on silicon and metals, r²SCAN+rVV10's energy from the gas was off by 0.38 eV on average (70% of their mean size), and too low in 16. Against seven measured activation energies of eliminations from silanes, halodisilanes and germanes in the gas, r²SCAN+rVV10 with zero-point terms was off by 0.18 eV on average (8%), and missed our mark on the changes between like reactions (0.28 eV off, or about 100% of their mean size). On those molecules ωB97M-V (7%) and CCSD(T) (5%) met our marks. The highest step of one atom's removal didn't predict the measured activation energies of eight whole etches of Si and SiO₂, and missed our mark. Three of those, all by halogens or their atoms, had a stage for which no path to a stable product was found, and the other five were off by 0.8 eV on average (about 80%). RPBE has no dispersion term, so can put a state that dispersion binds, as it does a large adsorbed molecule, far too high. The methods' agreement is therefore also counted without it."}, {"for": ["Si(100)-(2×1), with one H on each dimer atom; site 1; (*Si)₂(*SiH)SiH; bond to *Si (a back bond)", "Si(100)-(2×1), with one H on each dimer atom; site 1; (*Si)₂(*SiH)SiH; bond to *SiH (a dimer bond)", "Si(111), with one H on each top Si atom; site 1; (*Si)₃SiH; bond to *Si (a back bond)", "Si₀.₅Ge₀.₅(100)-(2×1), with one H on each dimer atom; site 3; (*Si)₂(*SiH)GeH; bond to *Si (a back bond)", "α-cristobalite SiO₂(101) with 4.9 single silanols per nm²; site 1; (*O)₃SiH; bond to *O (a back bond)"], "about": "Plane-wave PAW DFT on slabs in the DFT code, with no zero-point terms. A learned potential proposed the structures, r²SCAN+rVV10 converged them, and any other method is a single point on those. Where 17 saddles from the same search were set against experiments, mostly for small molecules on silicon and metals, r²SCAN+rVV10's energy from the gas was off by 0.38 eV on average (70% of their mean size), and too low in 16. Against seven measured activation energies of eliminations from silanes, halodisilanes and germanes in the gas, r²SCAN+rVV10 with zero-point terms was off by 0.18 eV on average (8%), and missed our mark on the changes between like reactions (0.28 eV off, or about 100% of their mean size). On those molecules ωB97M-V (7%) and CCSD(T) (5%) met our marks. The highest step of one atom's removal didn't predict the measured activation energies of eight whole etches of Si and SiO₂, and missed our mark. Three of those, all by halogens or their atoms, had a stage for which no path to a stable product was found, and the other five were off by 0.8 eV on average (about 80%). RPBE has no dispersion term, so can put a state that dispersion binds, as it does a large adsorbed molecule, far too high. The methods' agreement is therefore also counted without it. A value “on a cluster” is a hybrid's on the slab, corrected to the named method on a cluster that is cut from it, and so isn't independent of that hybrid's."}], "members": [{"member": "Ge(100)-(2×1), with one H on each dimer atom; site 1; (*Ge)₂(*GeH)GeH; bond to *Ge (a back bond)", "note": "It's to the lowest product found. The path's own is +0.69 eV in r²SCAN+rVV10. ", "r²SCAN+rVV10": 0.61, "HSE06-D3(BJ)": 0.77, "rev-vdW-DF2": 0.66, "RPBE": 1.04, "ωB97M-V": 0.62}, {"member": "Si(100)-(2×1), with one H on each dimer atom; site 1; (*Si)₂(*SiH)SiH; bond to *Si (a back bond)", "note": "Its own record lists a doubt. It's to the lowest product found. The path's own is -0.06 eV in r²SCAN+rVV10. ", "r²SCAN+rVV10": -0.14, "CCSD(T) on a cluster": -0.1, "HSE06-D3(BJ)": 0.01, "rev-vdW-DF2": -0.09, "RPBE": 0.36, "ωB97M-V": -0.2}, {"member": "Si(100)-(2×1), with one H on each dimer atom; site 1; (*Si)₂(*SiH)SiH; bond to *SiH (a dimer bond)", "note": "Its own record lists a doubt. It's to the lowest product found. The path's own is -0.78 eV in r²SCAN+rVV10.", "r²SCAN+rVV10": -0.84, "CCSD(T) on a cluster": -0.82, "HSE06-D3(BJ)": -0.72, "rev-vdW-DF2": -0.77, "RPBE": -0.3, "ωB97M-V": -0.87}, {"member": "Si(111), with one H on each top Si atom; site 1; (*Si)₃SiH; bond to *Si (a back bond)", "r²SCAN+rVV10": 0.09, "CCSD(T) on a cluster": 0.17, "HSE06-D3(BJ)": 0.23, "rev-vdW-DF2": 0.15, "RPBE": 0.64, "ωB97M-V": 0.05}, {"member": "Si₀.₅Ge₀.₅(100)-(2×1), with one H on each dimer atom; site 1; (*Ge)₂(*SiH)GeH; bond to *Ge (a back bond)", "note": "Its own record lists a doubt. It's to the lowest product found. The path's own is +0.69 eV in r²SCAN+rVV10. ", "r²SCAN+rVV10": 0.56, "HSE06-D3(BJ)": 0.71, "rev-vdW-DF2": 0.57, "RPBE": 0.95, "ωB97M-V": 0.58}, {"member": "Si₀.₅Ge₀.₅(100)-(2×1), with one H on each dimer atom; site 1; (*Ge)₂(*SiH)GeH; bond to *SiH (a dimer bond)", "note": "Its own record lists a doubt. It's to the lowest product found. The path's own is -0.09 eV in r²SCAN+rVV10. ", "r²SCAN+rVV10": -0.19, "HSE06-D3(BJ)": -0.07, "rev-vdW-DF2": -0.13, "RPBE": 0.34, "ωB97M-V": -0.25}, {"member": "Si₀.₅Ge₀.₅(100)-(2×1), with one H on each dimer atom; site 2; (*Ge)(*GeH)(*Si)SiH; bond to *GeH (a dimer bond)", "note": "Its own record lists a doubt. It's to the lowest product found. The path's own is -0.73 eV in r²SCAN+rVV10.", "r²SCAN+rVV10": -0.79, "HSE06-D3(BJ)": -0.68, "rev-vdW-DF2": -0.7, "RPBE": -0.27, "ωB97M-V": -0.81}, {"member": "Si₀.₅Ge₀.₅(100)-(2×1), with one H on each dimer atom; site 3; (*Si)₂(*SiH)GeH; bond to *Si (a back bond)", "note": "Its own record lists a doubt. It's to the lowest product found. The path's own is +0.64 eV in r²SCAN+rVV10. ", "r²SCAN+rVV10": 0.52, "CCSD(T) on a cluster": 0.61, "HSE06-D3(BJ)": 0.67, "rev-vdW-DF2": 0.53, "RPBE": 0.92, "ωB97M-V": 0.51}, {"member": "Si₀.₅Ge₀.₅(100)-(2×1), with one H on each dimer atom; site 3; (*Si)₂(*SiH)GeH; bond to *SiH (a dimer bond)", "note": "Its own record lists a doubt. It's to the lowest product found. The path's own is -0.01 eV in r²SCAN+rVV10. ", "r²SCAN+rVV10": -0.13, "HSE06-D3(BJ)": -0.01, "rev-vdW-DF2": -0.06, "RPBE": 0.41, "ωB97M-V": -0.18}, {"member": "Si₀.₅Ge₀.₅(100)-(2×1), with one H on each dimer atom; site 4; (*Ge)₂(*GeH)SiH; bond to *GeH (a dimer bond)", "note": "Its own record lists a doubt. It's to the lowest product found. The path's own is -0.70 eV in r²SCAN+rVV10.", "r²SCAN+rVV10": -0.77, "HSE06-D3(BJ)": -0.65, "rev-vdW-DF2": -0.67, "RPBE": -0.23, "ωB97M-V": -0.78}, {"member": "α-cristobalite SiO₂(101) with 4.9 single silanols per nm²; site 1; (*O)₃SiH; bond to *O (a back bond)", "note": "It's to the lowest product found, which is at another bond or site than the path. The path's own is +0.37 eV in r²SCAN+rVV10.", "r²SCAN+rVV10": -0.18, "CCSD(T) on a cluster": -0.08, "HSE06-D3(BJ)": -0.06, "rev-vdW-DF2": -0.11, "RPBE": 0.3, "ωB97M-V": -0.14}], "agreement": {"margin": 0.03, "all methods but RPBE and CCSD(T) on a cluster": {"on_each_member's_sign": {"agree": 9, "disagree": 0, "too_close_to_tell": 2}, "on_each_pair's_order": {"agree": 50, "disagree": 2, "too_close_to_tell": 3}}, "all methods": {"on_each_member's_sign": {"agree": 7, "disagree": 4}, "on_each_pair's_order": {"agree": 47, "disagree": 3, "too_close_to_tell": 5}}, "HSE06-D3(BJ) against r²SCAN+rVV10": {"on_each_member's_sign": {"agree": 9, "disagree": 0, "too_close_to_tell": 2}, "on_each_pair's_order": {"agree": 52, "disagree": 0, "too_close_to_tell": 3}, "mean_difference": 0.133, "mean_absolute_difference_as_percent_of_the_mean_size": 30.3, "mean_absolute_difference_in_changes_between_members_as_percent_of_their_mean_size": 3.2}, "rev-vdW-DF2 against r²SCAN+rVV10": {"on_each_member's_sign": {"agree": 11, "disagree": 0}, "on_each_pair's_order": {"agree": 51, "disagree": 0, "too_close_to_tell": 4}, "mean_difference": 0.0582, "mean_absolute_difference_as_percent_of_the_mean_size": 13.3, "mean_absolute_difference_in_changes_between_members_as_percent_of_their_mean_size": 5.1}, "ωB97M-V against r²SCAN+rVV10": {"on_each_member's_sign": {"agree": 11, "disagree": 0}, "on_each_pair's_order": {"agree": 50, "disagree": 2, "too_close_to_tell": 3}, "mean_difference": -0.0191, "mean_absolute_difference_as_percent_of_the_mean_size": 7.3, "mean_absolute_difference_in_changes_between_members_as_percent_of_their_mean_size": 6.3}, "RPBE against r²SCAN+rVV10": {"on_each_member's_sign": {"agree": 7, "disagree": 4}, "on_each_pair's_order": {"agree": 49, "disagree": 0, "too_close_to_tell": 6}, "mean_difference": 0.493, "mean_absolute_difference_as_percent_of_the_mean_size": 112.4, "mean_absolute_difference_in_changes_between_members_as_percent_of_their_mean_size": 10.7}, "CCSD(T) on a cluster against r²SCAN+rVV10": {"on_each_member's_sign": {"agree": 5, "disagree": 0}, "on_each_pair's_order": {"agree": 9, "disagree": 0, "too_close_to_tell": 1}, "mean_difference": 0.066, "mean_absolute_difference_as_percent_of_the_mean_size": 18.6, "mean_absolute_difference_in_changes_between_members_as_percent_of_their_mean_size": 7.0}}}]}